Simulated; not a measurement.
{"formula": "Fe2TaTe3", "space_group": "P2_1/m", "property": "magnetic ground state among collinear orders", "method": {"name": "r²SCAN+rVV10", "program": "dft", "known_error": "On metals of V to Ni other than oxides and halides in our tests, it told rightly whether a magnet has a net moment or is an antiferromagnet in 82 of 96, made strong magnets' net moments 14% too large on average, and gave moments to 13 of 22 that have no magnetic order. Its competing phases and elements may have used one too. Put on one zero, their energies agreed within 0.13 meV per atom in nine of ten, but about one magnetic run in fifty ended in another state."}, "notes": ["The moments are spins alone, and a site's is that within a sphere whose radius is about 0.4 of its atom's shortest bond.", "A label such as Fe1 counts that element's sites, in the structure's order.", "The values with spin–orbit coupling rest on a further run, with no atom moved and the spins started along c. All the others leave it out.", "Moments that are too large can reverse the polarisation's sign, as they do in iron.", "In our tests, without rVV10, r²SCAN made most magnetic metals' net moments too large, a few by over half. A weak moment can be several times too large, and even a large one may not be real.", "r²SCAN puts the magnetic metals Cr, Fe and Co too low in energy beside many of their compounds, so this crystal's energy above the hull may be too high."], "caution": "Some of these results are doubtful; see the notes after them.", "values": {"magnetic_order": "ferrimagnetic", "kind_of_order_is_decided_in_this_method": false, "net_moment_μB_per_formula_unit": 4.75, "magnetisation_T": 0.39, "site_moments_μB": {"Fe1": 2.58, "Fe2": 2.78, "Ta": -0.4}, "spin_polarisation_at_fermi_level_percent": -49, "with_spin_orbit": {"sizes_of_spin_moments_μB": {"Fe": {"from": 2.58, "to": 2.77}, "Ta": 0.39}, "net_spin_moment_μB_per_formula_unit": 4.74}, "without_it_on_the_same_k_points": {"sizes_of_spin_moments_μB": {"Fe": {"from": 2.58, "to": 2.78}, "Ta": 0.4}, "net_spin_moment_μB_per_formula_unit": 4.74}, "list_of_orders": [{"order": "parallel spins on Fe1 and Fe2 with Ta opposed", "energy_meV_per_magnetic_atom": 0}, {"order": "spins opposed in none of the Fe1–Fe1 pairs at 2.37 Å, none of the Fe2–Fe2 pairs at 2.66 Å, none of the Fe1–Fe2 pairs at 4.22 Å and all at 6.53 Å", "energy_meV_per_magnetic_atom": 2.2}, {"order": "spins opposed in none of the Fe1–Fe1 pairs at 2.37 Å, all of the Fe2–Fe2 pairs at 2.66 Å, none of the Fe1–Fe2 pairs at 4.22 Å and none at 6.53 Å", "energy_meV_per_magnetic_atom": 90}, {"order": "spins opposed in all of the Fe1–Fe1 pairs at 2.37 Å, none of the Fe2–Fe2 pairs at 2.66 Å, none of the Fe1–Fe2 pairs at 4.22 Å and all at 6.53 Å (0.2 μB on Ta)", "energy_meV_per_magnetic_atom": 230}]}, "structure": {"cell": {"a": 7.886, "b": 3.675, "c": 10.382, "beta": 107.92}, "sites": [["Fe", "2e", 0.0353, 0.25, 0.4408], ["Fe", "2e", 0.5908, 0.25, 0.0869], ["Ta", "2e", 0.2351, 0.25, 0.7098], ["Te", "2e", 0.5962, 0.25, 0.834], ["Te", "2e", 0.7116, 0.25, 0.4883], ["Te", "2e", 0.9409, 0.25, 0.173]], "relaxed_in": "r²SCAN+rVV10", "starting_structure": "a guess, made by putting other elements into another crystal's structure, and relaxing or resizing it with learned potentials"}, "ground_state": {"method": "r²SCAN+rVV10", "program": "dft", "energy_above_hull_meV_per_atom": 21}, "notes_on_the_results": {"notes": ["By their coarse meshes of k-points, the list's energies can be several meV off.", "The polarisation is averaged over about 0.1 eV, and is negative since it favours the minority spin.", "The magnetic order is undecided, since the lowest states are too close to rank with confidence. One of them has opposed spins and no net moment, and the values are for another.", "This is the lowest state found from 34 collinear starts. The list's distances and energies, per Fe, are from rougher runs with fewer k-points, on the structure relaxed from parallel spins. With the two compared states relaxed and with the full k-points, the best other state whose large spins aren't parallel lies 2.1 meV per Fe higher. The list leaves out further states, from +93 up."]}}